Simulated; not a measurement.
{"formula": "Sc3RhSi3", "space_group": "Pnma", "property": "vacancy", "of": {"defect": "Sc vacancy", "site": ["Sc", "4c", 0.1017, 0.25, 0.42], "charge": 0}, "method": {"name": "r²SCAN supercell, relaxed in a fixed cell", "program": "dft", "known_error": "In 25 pure metals the vacancy's energy was 0.3 eV from the measured one on average and up to 1.1 eV off; no alloy or metallic compound was checked, and of magnetic compounds only two oxides, whose O vacancies were 0.3 and 0.9 eV too high."}, "notes": ["It is in a ferromagnetic supercell of 84 atoms that repeats every 10.2 Å.", "In the compound the chemical potential of Sc is at most its element's, and wherever it is lower, the vacancy costs less by as much.", "An element's sites are numbered in the order in which the structure lists them."], "caution": "The crystal's structure or ground state is in some doubt; see the notes after the results.", "values": {"formation_energy_with_its_atom_put_in_its_element_eV": 3.24, "the_same_with_no_atom_moved_eV": 3.48, "element_as": "hcp Sc (space group P6_3/mmc, ferromagnetic in r²SCAN, unlike the real metal; the moments lower that metal by about 40 meV per Sc atom)", "change_of_net_moment_muB": -1.5}, "structure": {"cell": {"a": 11.679, "b": 4.016, "c": 10.194}, "sites": [["Sc", "4c", 0.0206, 0.25, 0.1227], ["Sc", "4c", 0.1017, 0.25, 0.42], ["Sc", "4c", 0.2996, 0.25, 0.1581], ["Rh", "4c", 0.1784, 0.25, 0.8887], ["Si", "4c", 0.0446, 0.25, 0.6946], ["Si", "4c", 0.3228, 0.25, 0.5138], ["Si", "4c", 0.3419, 0.25, 0.7494]], "relaxed_in": "r²SCAN", "starting_structure": "a calculated one from the Materials Project"}, "ground_state": {"method": "r²SCAN", "program": "dft", "energy_above_hull_meV_per_atom": 0, "magnetic_order": "ferromagnetic", "kind_of_order_is_decided_in_this_method": false}, "notes_on_the_results": {"notes": ["Of the sites that DFT relaxed, the cheapest is Sc2.", "Relaxing moves the nearest atoms: 6 Si by between 0.12 Å inwards and 0.08 Å outwards; 1 Sc by 0.09 Å inwards; 2 Rh by 0.07 Å outwards.", "A learned potential (PET-OMat) gave DFT its first guesses, and found no other low minimum by pushing the atoms around this vacancy. Also relaxed: Sc3, 0.34 eV higher (its largest move is Si's 0.09 Å); Sc1, 0.43 eV higher (its largest move is Si's 0.15 Å). That comparison is only on the relaxation's coarser k-points.", "The remaining notes are on the crystal's structure and ground state.", "Learned potentials relaxed some other structures of this formula and put them higher, and DFT didn't calculate them, so one may still be lower.", "The magnetic order is undecided, since the lowest states are too close to rank with confidence. DFT often gives a metal weak moments that the real one lacks, so this one's may not be real."]}, "run_times": {"this_property": ["The learned potential PET-OMat, relaxations of a supercell with a vacancy (83 atoms, 3 defect positions): 30 s on 16 vCPUs (Intel Xeon).", "r²SCAN relaxation in a fixed cell, 4 runs (83 atoms, 3×3×3 k-mesh, spin-polarised, 4 steps): 16 to 19 s each on one H100 GPU, summing to 71 s.", "r²SCAN relaxation in a fixed cell (84 atoms, 3×3×3 k-mesh, spin-polarised, 4 steps): 17 min on 16 vCPUs (AMD EPYC).", "r²SCAN single point, 4 runs (spin-polarised): from 69 s (28 atoms, 360 k-points) to 11 min (83 atoms, 3×3×3 k-mesh) on 16 vCPUs, summing to 25 min.", "r²SCAN single point (28 atoms, 81 k-points, spin-polarised): 98 s on 4 vCPUs (Intel Xeon 6975P-C).", "r²SCAN single point (83 atoms, 120 k-points, spin-polarised): 12 min on 32 vCPUs (AMD EPYC).", "Together these used 18 vCPU-hours and 71 s of an H100.", "Its runs, timed or not, include those on the perfect crystal, but not any shared ones behind its element's energy."]}}